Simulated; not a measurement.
{"formula": "CaAg3Ni4O12", "space_group": "Im-3", "property": "band gap", "method": {"name": "HSE06, without phonons or spin–orbit coupling", "program": "dft", "known_error": "In our tests HSE06 and r²SCAN disagreed on which magnets are half-metals, as on Co₂MnSi and Co₂FeSi, and we have no test of one spin's gap against measurement."}, "notes": ["HSE06 exaggerates a metal's splitting of the spins, and can make a half-metal of one that really has no such gap, or no moments.", "The calculation keeps the crystal's symmetry, so it could miss a gap that needs orbitals or charges to order, or atoms to pair.", "The remaining notes are on the crystal's structure and ground state.", "r²SCAN+U can choose the wrong magnetic order, or give one to a crystal that really has none."], "caution": "The crystal's structure or ground state is in some doubt; see the notes after the results.", "values": {"band_gap_eV": 0.0, "gap_of_one_spin_eV": 2.61, "sizes_of_the_largest_moments_within_atomic_spheres_μB": {"Ni": 1.05, "O": 0.11}}, "structure": {"cell": {"a": 7.356}, "sites": [["Ag", "6b", 0, 0.5, 0.5], ["Ca", "2a", 0, 0, 0], ["Ni", "8c", 0.25, 0.25, 0.25], ["O", "24g", 0, 0.1826, 0.2977]], "relaxed_in": "r²SCAN+U (U = 2.4 eV on Ni)", "starting_structure": "a calculated one from the Open Quantum Materials Database"}, "ground_state": {"method": "r²SCAN+U", "program": "dft", "energy_above_hull_meV_per_atom": 46, "band_gap_eV": 0.0, "magnetic_order": "ferromagnetic"}, "notes_on_the_results": {"notes": ["It is a half-metal in HSE06: the minority spin has a gap of 2.61 eV, with the Fermi level about 1.1 eV above the gap's lower edge.", "In r²SCAN+U it is a half-metal too.", "The remaining notes are on the crystal's structure and ground state.", "The crystal comes out as a metal with its U, which suits insulators: a U favours moments, and an order of charges or orbitals that would open a gap can be missed."]}, "run_times": {"this_property": ["HSE06 single point with band energies, 2 runs (20 atoms, 5×5×5 k-mesh, bands at 6 k-points, spin-polarised): 3.6 to 4.8 min each on 16 vCPUs (Intel Xeon).", "PBEsol+U single point, 6 runs (20 atoms, 3×3×3 k-mesh, spin-polarised): 9 to 23 s each on 4 vCPUs (Intel Xeon), summing to 1.7 min.", "PBEsol+U search for the lowest filling of the orbitals (20 atoms, 3×3×3 k-mesh, spin-polarised, light settings): 3.2 min on 4 vCPUs (Intel Xeon).", "Together these used 2.6 vCPU-hours."]}}